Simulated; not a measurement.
{"formula": "Sr3(PO4)2", "space_group": "R-3m", "property": "the elastic constants, and the bulk, shear and Young's moduli", "method": {"name": "small strains, starting from the crystal as relaxed in r²SCAN+rVV10", "program": "our DFT code", "run_in": "r²SCAN+rVV10", "as_run": ["Our DFT code strained the relaxed crystal, in r²SCAN+rVV10."], "in_general": "The cell is strained slightly along each independent direction, its atoms are relaxed, and the elastic constants are read from the stresses, in the ground state's own method and magnetic order. The moduli are Hill's means for a dense polycrystal at 0 K. They say how a perfect crystal gives at first, and nothing of when it yields or breaks. Our DFT code, VASP or ABINIT gives the forces and stresses, and our own scripts fit the constants to them. Outside our DFT code they also relax the atoms, and they correct VASP's stress for its cutoff."}, "notes": ["Our DFT code strained the relaxed crystal, in r²SCAN+rVV10."], "structure": {"cell": {"a": 5.362, "c": 19.746}, "sites": [["Sr", "3a", 0, 0, 0], ["Sr", "6c", 0, 0, 0.2062], ["P", "6c", 0, 0, 0.4068], ["O", "6c", 0, 0, 0.3292], ["O", "18h", 0.1567, 0.8433, 0.5666]], "relaxed_in": "r²SCAN+rVV10", "starting_structure": "a measured one from the Crystallography Open Database"}, "values": {"bulk_modulus_in_GPa": 103, "shear_modulus_in_GPa": 54, "Young's_modulus_in_GPa": 138}, "notes_on_the_results": {"notes": ["Elastic constants in GPa (atoms relaxed under strains of about 1%, x along a and y in the plane of a and b): C₁₁ = 169, C₁₂ = 67.5, C₁₃ = 59.2, C₃₃ = 217, C₄₄ = 52.0, C₁₄ = −10.3.", "A polycrystal, by Hill's mean: bulk modulus 103 GPa, shear modulus 54.2 GPa, Young's modulus 138 GPa, Poisson's ratio 0.28."]}, "run_times": {"this_calculation": ["Our DFT code, r²SCAN+rVV10 relaxation in a fixed cell for the elastic constants, 5 runs (13 atoms, 128 k-points): from 7 s (4 steps) to 12 s (5 steps) on 16 vCPUs, summing to 50 s."]}}